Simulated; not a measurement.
{"formula": "BaNiPu2N4", "space_group": "Cmcm", "property": "electric field gradients and quadrupole couplings", "method": {"name": "r²SCAN", "program": "our DFT code", "known_error": "In our tests on 74 crystals, none a known magnet or with a U, 83 quadrupole couplings lay typically 10% from the measured ones, but small ones can be far off, and in four salts with nearly degenerate d orbitals Fe's Mössbauer splittings were mostly 1.6 to 3 times too large."}, "notes": ["The gradients are for atoms at rest. Vzz is the tensor's principal value of largest size. A coupling is the size of eQVzz/h, for the isotope's tabulated quadrupole moment Q (Stone, IAEA, INDC(NDS)-0833, 2021). A site's number counts its element's sites in the structure's order.", "Spin–orbit coupling is left out, which can move the gradients at and beside Pu. In our tests it moved some heavy elements' by next to nothing, and Bi's in Bi₂Se₃ by over half.", "The gradient at Ni is less sure than the known error says. In our repeats of gradients over 0.3 × 10²¹ V/m² that passed our other checks, our DFT code's and VASP's sizes differed by over a quarter at 17 of 48 sites of Ni and 12 of 44 of Ir, against 4% of all others.", "The gradients are those of the magnetic state, whose order, uneven filling of the orbitals or slight distortion can give a site a gradient or an asymmetry that the structure's symmetry forbids. Where it makes a site's atoms differ, the largest is given. An NQR line leaves out the hyperfine field of that order, which would split it.", "The remaining notes are on the crystal's structure and ground state.", "A partly filled 5f shell has several states in r²SCAN, and a calculation can end in one that is up to 0.1 eV per atom above the lowest, with another gap and another ranking of the magnetic orders. In our tests, r²SCAN's volumes for metals with moments on plutonium ran from 6% too small to 10% too large.", "The ground state's moments on plutonium are the spins alone, without the orbital moments that spin–orbit coupling brings. The real moments on plutonium, and their order, may be quite different, and in many such metals they vanish.", "DFT can miss strong correlation in the 5f bands of plutonium, so the real states at the Fermi level may be quite different.", "r²SCAN can give a metal moments that are too large, or that the real one lacks, and can choose the wrong order."], "caution": "Some of these results are doubtful; see the notes after them.", "values": {"sites": {"Ba": {"Vzz_1e21_V_per_m2": 13.7, "asymmetry": 0.59, "isotope": "137Ba", "quadrupole_coupling_size_MHz": 78.3, "highest_NQR_line_MHz": 41.4}, "Ni": {"Vzz_1e21_V_per_m2": 4.82, "asymmetry": 0.19, "isotope": "61Ni", "quadrupole_coupling_size_MHz": 18.9, "highest_NQR_line_MHz": 9.49}, "Pu": {"Vzz_1e21_V_per_m2": null}, "N1": {"Vzz_1e21_V_per_m2": 2.37, "asymmetry": 0.1, "Vzz_axis": "at 87° to its shortest bond (to Pu)", "isotope": "14N", "quadrupole_coupling_size_MHz": 1.17, "highest_NQR_line_MHz": 0.906}, "N2": {"Vzz_1e21_V_per_m2": -3.63, "asymmetry": 0.4, "Vzz_axis": "along c", "isotope": "14N", "quadrupole_coupling_size_MHz": 1.8, "highest_NQR_line_MHz": 1.53}, "N3": {"Vzz_1e21_V_per_m2": 1.1, "asymmetry": 0.16, "Vzz_axis": "at 47° to its shortest bond (to Ni)", "isotope": "14N", "quadrupole_coupling_size_MHz": 0.543, "highest_NQR_line_MHz": 0.428}}}, "structure": {"cell": {"a": 3.522, "b": 11.845, "c": 11.59}, "sites": [["Ba", "4c", 0, 0.0946, 0.25], ["Ni", "4c", 0, 0.821, 0.25], ["Pu", "8f", 0, 0.3664, 0.0567], ["N", "4a", 0, 0, 0], ["N", "4c", 0, 0.407, 0.25], ["N", "8f", 0, 0.254, 0.6022]], "relaxed_in": "r²SCAN", "starting_structure": "a calculated one from the Alexandria database"}, "ground_state": {"method": "r²SCAN", "program": "our DFT code", "energy_above_hull_meV_per_atom": 0, "magnetic_order": "ferrimagnetic"}, "notes_on_the_results": {"notes": ["In 10²¹ V/m², Vzz comes out as +25.4 (asymmetry 0.23) at Pu. That isn't given as a value, since the f shell may be partly filled, and this calculation can't be relied on for which of its orbitals are filled.", "By Löwdin's projections, N1's p orbital along the axis of Vzz holds 1.28 electrons, and the two across it 1.35 each on average; N2's p orbital along the axis of Vzz holds 1.40 electrons, and the two across it 1.33 each on average; N3's p orbital along the axis of Vzz holds 1.32 electrons, and the two across it 1.34 each on average. These counts move charge from anions to cations, so they compare only between sites with like neighbours, and to about 0.03 electron. In our tests an imbalance of under 0.2 electron followed the gradient poorly.", "At Ba and Ni, a coarser mesh of k-points may change the gradient by up to a quarter, or by 0.04 × 10²¹ V/m² where it is small.", "The remaining notes are on the crystal's structure and ground state.", "Without a U, r²SCAN may turn an insulating nitride with moments into a metal: in our tests HSE06 opened a gap of over 0.3 eV in 12 of 40 such metals.", "Spin–orbit coupling takes the ground state's density of states at the Fermi level from 0.37 to 0.28 per eV per atom."]}, "run_times": {"this_property": ["Our DFT code, r²SCAN single point with electric field gradients, 2 runs (16 atoms, spin-polarised): 4.0 min (450 k-points) and 4.6 min (768 k-points) on 16 vCPUs (Intel Xeon).", "Our DFT code, r²SCAN single point (16 atoms, 480 k-points, spin-polarised): 3.0 min on 16 vCPUs (Intel Xeon).", "Together these used 3.1 vCPU-hours."]}}